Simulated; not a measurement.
{"formula": "MgZr4Rh", "space_group": "P4/mmm", "property": "plasma frequency and Fermi velocity", "method": {"name": "r²SCAN", "program": "The DFT code and BoltzTraP2 26.3.1", "known_error": "In our tests on 28 metals, its plasma frequencies missed the measured ones by 13% in the median and were mostly too high, most of all in the magnets Fe and FeSn, at 1.7 and 2.6 times the measured."}, "notes": ["BoltzTraP2 interpolated the bands from 396 irreducible k-points. The sums over the Fermi surface are at 300 K, without spin–orbit coupling. The plasma frequency is Drude's, unscreened. All electrons are taken to have one mean free path λ, which isn't calculated. Correlations that make electrons heavier are left out."], "structure": {"cell": {"a": 3.294, "c": 11.772}, "sites": [["Mg", "1a", 0, 0, 0], ["Zr", "2g", 0, 0, 0.361], ["Zr", "2h", 0.5, 0.5, 0.1852], ["Rh", "1d", 0.5, 0.5, 0.5]], "relaxed_in": "r²SCAN", "starting_structure": "a calculated one from the Open Quantum Materials Database"}, "values": {"plasma_frequency_eV": 3.5, "rms_fermi_velocity_1e5_m_per_s": 3.82, "resistivity_times_mean_free_path_1e-16_ohm_m2": 17.0, "lowest_plasma_frequency_eV": 2.3, "highest_plasma_frequency_eV": 3.97, "resistivity_times_mean_free_path_along_best_axis_1e-16_ohm_m2": 13.0, "resistivity_times_mean_free_path_along_worst_axis_1e-16_ohm_m2": 44.4}, "ground_state": {"method": "r²SCAN", "program": "dft", "energy_above_hull_meV_per_atom": 12, "magnetic_order": "none"}, "notes_on_the_results": {"notes": ["The plasma frequency is 3.97 eV in the ab plane and 2.30 along c, with a root mean square of 3.50. On their own k-mesh, these sums have 0.68 states per eV and atom at the Fermi level.", "The resistivity times λ is 13.0 × 10⁻¹⁶ Ω m² in the ab plane and 44.4 along c, with a harmonic mean of 17.0."]}, "run_times": {"this_property": ["r²SCAN single point with band energies, 2 runs (6 atoms, 392 k-points): 12 s (bands at 72 k-points) and 15 s (bands at 164 k-points) on 4 vCPUs (AMD EPYC).", "r²SCAN single point with band energies, 3 runs (6 atoms, 392 k-points): from 7 s (bands at 396 k-points) to 10 s (bands at 320 k-points) on 16 vCPUs (AMD EPYC), summing to 27 s.", "BoltzTraP2, band interpolation and Boltzmann transport, 3 runs (6 atoms, 5 bands): from 4 s (72 irreducible k-points) to 4 s (396 irreducible k-points) on 4 vCPUs (Intel Xeon), summing to 12 s.", "Together these used 9.8 vCPU-minutes."]}}